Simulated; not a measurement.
{"formula": "AgZn8Ga2", "space_group": "C2/m", "property": "electric field gradients and quadrupole couplings", "method": {"name": "r²SCAN", "program": "dft", "known_error": "In our tests on 74 crystals, 83 quadrupole couplings of various elements lay typically 10% from the measured ones, and within 25% four times in five, though small ones can be far off."}, "notes": ["The gradients are for atoms at rest. Vzz is the tensor's principal value of largest size. A coupling is the size of eQVzz/h, for the isotope's tabulated quadrupole moment Q (Stone, IAEA, INDC(NDS)-0833, 2021). A site's number counts its element's sites in the structure's order.", "At Ag, Zn1, Zn2, Zn3 and Zn4, a coarser mesh of k-points may change the gradient by up to a quarter, or by 0.04 × 10²¹ V/m² where it is small."], "caution": "Some of these results are doubtful; see the notes after them.", "structure": {"cell": {"a": 13.314, "b": 3.812, "c": 6.723, "beta": 98.87}, "sites": [["Ag", "2a", 0, 0, 0], ["Zn", "4i", 0.0854, 0, 0.4323], ["Zn", "4i", 0.1838, 0, 0.9027], ["Zn", "4i", 0.3666, 0, 0.8355], ["Zn", "4i", 0.4535, 0, 0.2873], ["Ga", "4i", 0.269, 0, 0.3582]], "relaxed_in": "r²SCAN", "starting_structure": "a calculated one from the Alexandria database"}, "values": {"sites": {"Ag": {"Vzz_1e21_V_per_m2": -5.72, "asymmetry": 0.09}, "Zn1": {"Vzz_1e21_V_per_m2": -3.22, "asymmetry": 0.6, "isotope": "67Zn", "quadrupole_coupling_size_MHz": 9.51, "highest_NQR_line_MHz": 2.69}, "Zn2": {"Vzz_1e21_V_per_m2": -5.02, "asymmetry": 0.49, "isotope": "67Zn", "quadrupole_coupling_size_MHz": 14.8, "highest_NQR_line_MHz": 4.25}, "Zn3": {"Vzz_1e21_V_per_m2": -3.42, "asymmetry": 0.82, "isotope": "67Zn", "quadrupole_coupling_size_MHz": 10.1, "highest_NQR_line_MHz": 2.75}, "Zn4": {"Vzz_1e21_V_per_m2": -2.64, "asymmetry": 0.29, "isotope": "67Zn", "quadrupole_coupling_size_MHz": 7.79, "highest_NQR_line_MHz": 2.3}, "Ga": {"Vzz_1e21_V_per_m2": -7.24, "asymmetry": 0.81, "Vzz_axis": "towards a neighbouring Zn", "isotope": "69Ga", "quadrupole_coupling_size_MHz": 29.9, "highest_NQR_line_MHz": 16.5}}}, "ground_state": {"method": "r²SCAN", "program": "dft", "energy_above_hull_meV_per_atom": 63, "magnetic_order": "none"}, "notes_on_the_results": {"notes": ["By Löwdin's projections, Ga's p orbital along the axis of Vzz holds 1.15 electrons, and the two across it 0.93 each on average. These counts move charge from anions to cations, so they compare only between sites with like neighbours, and to about 0.03 electron. In our tests such counts followed large changes of a gradient, but not always those of about 10%.", "Where the asymmetry is near 1, Vzz's sign and axis say little."]}, "run_times": {"this_property": ["r²SCAN single point with electric field gradients, 2 runs (11 atoms): 14 s (540 k-points) and 24 s (1,152 k-points) on 16 vCPUs (AMD EPYC).", "r²SCAN single point (11 atoms, 540 k-points): 21 s on 16 vCPUs (AMD EPYC).", "Together these used 16 vCPU-minutes."]}}